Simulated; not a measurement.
{"formula": "AcSnSbO6", "space_group": "P-31c", "property": "relaxed structure and formation energy", "method": {"name": "r²SCAN", "program": "dft", "known_error": "On oxides and halides in our tests, it missed measured formation enthalpies by 0.07 eV per atom and volumes by 1% on average."}, "notes": ["A learned potential took the relaxation's first steps, and DFT finished it. No distortion of lower symmetry was looked for, except any that an order of spins or orbitals brings, so the crystal may be unstable against one.", "The values with spin–orbit coupling rest on a further run, with no atom moved. All the others leave it out.", "The hull is built from a list of measured and predicted phases of these elements, in the same method. Most of those were relaxed by a learned potential and then loosely by DFT, which in a few left the potential's cell as it was.", "Our list of phases has no other structure of this formula, so none was compared.", "Actinium has no stable isotope, so this crystal is radioactive.", "The gap in r²SCAN is typically 20 to 30% too narrow, by our tests."], "values": {"formation_energy_eV_per_atom": -2.373, "energy_above_hull_meV_per_atom": 0, "cohesive_energy_eV_per_atom": 5.3, "band_gap_eV": 3.76, "gap_is_direct": false, "least_direct_gap_eV": 3.85, "density_g_per_cm3": 6.95, "volume_Å3_per_atom": 14.96, "magnetic_order": "none", "formation_energy_with_spin_orbit_eV_per_atom": -2.365, "band_gap_with_spin_orbit_eV": 3.73, "least_direct_gap_with_spin_orbit_eV": 3.76, "dimensions_of_bonding": 3, "is_polar": false, "nearest_neighbours_Å": {"Sb–O": 1.99, "Sn–O": 2.07, "Ac–O": 2.55}, "neighbours": {"Ac": "6 O at 2.55 Å [AcO₆ octahedron, angles 86 to 94°]", "Sn": "6 O at 2.07 Å [SnO₆ octahedron, angles 79 to 96°]", "Sb": "6 O at 1.99 Å [SbO₆ octahedron, angles 82 to 96°]", "O": "1 Sb at 1.99 Å, 1 Sn at 2.07 Å (Sb–O–Sn 99°) and 1 Ac at 2.55 Å"}, "shortest_distances_of_other_pairs_Å": {"Sn–Sb": 3.1}, "lowest_mixture_of_other_formulas": [{"formula": "AcSbO4", "space_group": "P2_1/c", "share_of_atoms": 0.667, "formation_energy_eV_per_atom": -2.596, "structure_is_by_analogy": true}, {"formula": "SnO2", "space_group": "P4_2/mnm", "share_of_atoms": 0.333, "formation_energy_eV_per_atom": -1.869, "structure_is_from": "the Materials Project"}], "energy_above_that_mixture_meV_per_atom": -20}, "structure": {"cell": {"a": 5.369, "c": 10.786}, "sites": [["Ac", "2b", 0, 0, 0], ["Sn", "2c", "1/3", "2/3", 0.25], ["Sb", "2d", "2/3", "1/3", 0.25], ["O", "12i", 0.0105, 0.3793, 0.6457]], "relaxed_in": "r²SCAN", "before_relaxation": {"source": "a calculated one from the Alexandria database", "space_group": "P-31c", "cell": {"a": 5.43, "c": 10.819}, "sites": [["Ac", "2b", 0, 0, 0], ["Sn", "2c", "1/3", "2/3", 0.25], ["Sb", "2d", "2/3", "1/3", 0.25], ["O", "12i", 0.0108, 0.3779, 0.6445]]}}, "notes_on_the_results": {"notes": ["Through its 6 O, Ac shares corners with 6 Sn and 6 Sb. Through its 6 O, Sn shares edges with 3 Sb, and corners with 6 Ac. Through its 6 O, Sb shares edges with 3 Sn, and corners with 6 Ac.", "The formation energy is relative to fcc Ac, grey Sn, rhombohedral Sb and O₂ molecules.", "The relaxed crystal is itself among the listed phases, one from Alexandria.", "No moments survive from a start with parallel spins.", "The band gap is indirect, from a point near k = (0.14, 0.14, 0.25) to Γ. The least direct gap lies at Γ. Here k is in the reciprocal axes of the conventional cell."]}, "run_times": {"relaxation_and_ground_state": ["The learned potential PET-MAD, first guess at the structure, which DFT may not use (18 atoms): 15 s on 4 vCPUs (AMD EPYC).", "r²SCAN single point, 3 runs (18 atoms): from 10 s (32 k-points) to 67 s (48 k-points, spin-polarised) on 4 vCPUs (Intel Xeon), summing to 2.0 min.", "r²SCAN relaxation (18 atoms, 48 k-points, 6 steps): 2.1 min on 4 vCPUs (Intel Xeon).", "r²SCAN single point with band energies, 2 runs (18 atoms, 48 k-points): 33 s (bands at 36 k-points) and 39 s (bands at 15 k-points) on 4 vCPUs (Intel Xeon).", "r²SCAN+SOC single point with band energies (18 atoms, 32 k-points, bands at 10 k-points): 39 s on 16 vCPUs (Intel Xeon).", "Together these used 32 vCPU-minutes."]}}